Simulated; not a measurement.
{"formula": "CoAlW2O8", "space_group": "P-1", "property": "dielectric response", "method": {"name": "r²SCAN+U (U = 2.3 eV on Co and 3 eV on W) finite displacements for the vibrations and the Born charges, by forces and Berry phases, and HSE06 perturbation theory for the electronic permittivity, at 0 K, in its magnetic order", "program": "dft", "known_error": "In our tests of this method on magnetic insulators in which HSE06 gave a value, most of them with a U, the electronic permittivity was typically 5% from the measured one (12 crystals, whose mean errors reached 10%), and the static one typically 7% (15, many measured at room temperature, whose mean errors reached 21%), but no tested crystal had a moment on a 4d or 5d metal."}, "notes": ["Perturbation theory here doesn't take r²SCAN with spin, so the electronic permittivity is HSE06's, on the same structure.", "The indices and the reflectance, at normal incidence, hold well below the gap and above the vibrations, and the polarisability is by Clausius and Mossotti's relation. A single permittivity is a mean over directions, and the single index and the reflectance follow from the mean electronic permittivity. The principal indices are listed lowest first, and the birefringence is their spread.", "Tensors have x along a and y in the plane of a and b, and a Born tensor is that of the atom at its site's listed position, with a row for each direction of the field. An element's sites are numbered in the structure's order.", "The listed frequencies are harmonic, at Γ and transverse, with each degenerate set given once. Stability away from Γ wasn't calculated.", "The values leave out spin–orbit coupling.", "The remaining notes are on the crystal's structure and ground state.", "The gap in r²SCAN+U may be too narrow, but a U on Mo or W can also open a gap in a crystal that is really a metal.", "The magnetic orders were compared without spin–orbit coupling, which is strong on W, and can change which is lowest.", "r²SCAN+U can choose the wrong magnetic order, or give one to a crystal that really has none."], "caution": "Some of these results are doubtful; see the notes after them.", "values": {"static_permittivity": 18.1, "electronic_permittivity": 5.3, "ionic_permittivity": 12.8, "refractive_index": 2.3, "principal_refractive_indices": [2.246, 2.276, 2.385], "birefringence": 0.139, "reflectance_below_the_gap": 0.156, "electronic_polarisability_Å3_per_formula_unit": 17.7, "static_permittivity_tensor": [[21.3, -0.2, -2.2], [-0.2, 16.8, 2.8], [-2.2, 2.8, 16.3]], "electronic_permittivity_tensor": [[5.68, 0.04, -0.07], [0.04, 5.18, -0.03], [-0.07, -0.03, 5.06]], "born_charges_e": [{"site": "Co", "mean": 2.59, "tensor": [[2.26, -0.12, 0.07], [0.05, 2.72, 0.11], [0.19, 0.13, 2.8]]}, {"site": "Al", "mean": 3.91, "tensor": [[3.48, 0.1, -0.2], [-0.11, 3.84, 0.1], [-0.03, 0.09, 4.42]]}, {"site": "W1", "mean": 6.4, "tensor": [[8.03, 0.21, -0.32], [-0.01, 6.04, 0.08], [-0.32, 0.05, 5.14]]}, {"site": "W2", "mean": 5.79, "tensor": [[6.33, -0.44, -0.7], [-0.31, 5.98, 0.58], [-0.83, 0.62, 5.07]]}, {"site": "O1", "mean": -2.34, "tensor": [[-3.39, -0.9, -0.78], [-0.75, -1.88, 0.29], [-0.73, 0.39, -1.75]]}, {"site": "O2", "mean": -2.18, "tensor": [[-1.83, 0.39, 0.92], [0.75, -2.15, -1.31], [0.96, -1.18, -2.56]]}, {"site": "O3", "mean": -2.28, "tensor": [[-2.82, -0.49, -0.56], [-0.25, -1.96, 0.35], [-0.37, 0.52, -2.07]]}, {"site": "O4", "mean": -2.38, "tensor": [[-1.82, 0.56, 0.87], [0.52, -2.63, -1.36], [0.72, -1.36, -2.69]]}, {"site": "O5", "mean": -2.21, "tensor": [[-1.86, -0.7, 0.89], [-0.64, -2.53, 1.3], [0.8, 1.19, -2.24]]}, {"site": "O6", "mean": -2.55, "tensor": [[-3.01, 0.77, -0.41], [0.6, -2.67, -0.88], [-0.42, -0.93, -1.97]]}, {"site": "O7", "mean": -2.46, "tensor": [[-3.41, 0.92, -0.62], [0.74, -2.16, -0.44], [-0.65, -0.47, -1.82]]}, {"site": "O8", "mean": -2.3, "tensor": [[-1.95, -0.3, 0.84], [-0.58, -2.61, 1.18], [0.66, 0.94, -2.33]]}], "infrared_active_frequencies_cm-1": [96, 107, 153, 172, 206, 213, 242, 262, 264, 282, 291, 301, 313, 335, 361, 365, 376, 405, 438, 449, 465, 478, 497, 514, 546, 567, 610, 663, 676, 694, 786, 861, 886], "permittivity_that_each_adds": [0.04, 0.32, 0.25, 0.2, 0.18, 1.73, 0.04, 0.06, 1.48, 1.98, 1.07, 0.2, 0.21, 0.58, 0.38, 0.11, 0.53, 0.15, 0.65, 0.15, 0.15, 0.06, 0.21, 0.28, 0.62, 0.1, 0.19, 0.22, 0.14, 0.49, 0.04, 0.02, 0.02], "other_optical_frequencies_cm-1": [93, 119, 141, 146, 171, 177, 188, 205, 224, 239, 263, 274, 287, 314, 333, 342, 353, 375, 393, 407, 433, 456, 472, 498, 509, 526, 544, 567, 607, 644, 656, 681, 699, 776, 827, 888], "highest_polar_longitudinal_frequency_cm-1": 900}, "structure": {"cell": {"a": 4.993, "b": 5.557, "c": 9.071, "alpha": 90.46, "beta": 89.26, "gamma": 89.06}, "sites": [["Co", "2i", 0.2441, 0.1468, 0.2602], ["Al", "2i", 0.2549, 0.1577, 0.7409], ["W", "2i", 0.2446, 0.6777, 0.9969], ["W", "2i", 0.2444, 0.6625, 0.4962], ["O", "2i", 0.0641, 0.384, 0.1108], ["O", "2i", 0.0696, 0.8604, 0.1352], ["O", "2i", 0.0837, 0.3799, 0.6235], ["O", "2i", 0.1208, 0.8888, 0.6328], ["O", "2i", 0.3843, 0.8955, 0.8745], ["O", "2i", 0.4102, 0.3839, 0.3923], ["O", "2i", 0.4246, 0.3835, 0.8906], ["O", "2i", 0.425, 0.8665, 0.356]], "relaxed_in": "r²SCAN+U (U = 2.3 eV on Co and 3 eV on W)", "starting_structure": "a calculated one from the Materials Project"}, "ground_state": {"method": "r²SCAN+U", "program": "dft", "energy_above_hull_meV_per_atom": 52, "magnetic_order": "antiferromagnetic"}, "notes_on_the_results": {"notes": ["Of the 12.8 that the ions add to the mean permittivity, 1.98 comes from the vibration at 282 cm⁻¹ (kinetic energy 45% O and 41% Al), 1.73 from that at 213 cm⁻¹ (46% Co, 37% O and 15% W) and 1.48 from that at 264 cm⁻¹ (70% O, 15% W and 11% Co). The lowest vibration that adds 0.1 or more is at 107 cm⁻¹ (76% W and 20% O), and adds 0.32. The polar vibrations' mean frequency, weighted by what each adds and taken over inverse squares, is 268 cm⁻¹.", "The lowest optical vibration's kinetic energy is 79% W, and the highest one's 97% O.", "Where the gap without exact exchange is narrow or closed, as it is here, HSE06's electronic permittivity can be far off.", "The structure's symmetry forbids piezoelectricity.", "A comparison in PBEsol, with a U of 3.32 eV on Co and 6.2 eV on W, on the crystal relaxed again, gave no result. One of its runs stopped before its end. That relaxation, and any run in PBEsol with phonons or Berry phases, count in this record's times, but not in its values.", "The remaining notes are on the crystal's structure and ground state.", "A U works against bonds between atoms of Mo or W, and favours moments in their place. In this crystal, atoms of Mo or W have moments, and their polyhedra share edges or faces. Not all such neighbours really bond. But if these do, their moments, their couplings and the gap may be false, and a form with shorter bonds may be more stable. An oxide may also seem much more stable than it is: of 36 with such moments, the U lowered the energy above the hull in 28, and by over 100 meV per atom in 11."]}, "run_times": {"this_property": ["r²SCAN+U finite-difference Γ-point phonons with their ground state (48 atoms, 48 k-points, spin-polarised): 1.8 h on 16 vCPUs (Intel Xeon).", "r²SCAN+U single point with Berry-phase polarisation, 73 runs (48 atoms, 112 k-points, spin-polarised): 68 s to 14 min each on 16 vCPUs (Intel Xeon), summing to 6.4 h.", "HSE06 single point (48 atoms, 18 k-points, spin-polarised): 1.8 h on 16 vCPUs (Intel Xeon).", "HSE06 DFPT permittivity and Born charges with their ground state (48 atoms, 18 k-points, further k-points of its own for the field's response, spin-polarised): 74 min on 32 vCPUs (Intel Xeon).", "PBEsol+U single point, 2 runs (48 atoms, 24 k-points, spin-polarised): 45 to 64 s each on 4 vCPUs.", "PBEsol+U single point (48 atoms, 80 k-points, spin-polarised): 43 s on 16 vCPUs (AMD EPYC).", "PBEsol+U search for the lowest filling of the orbitals (48 atoms, 6 k-points, spin-polarised, light settings): 7.0 min on 4 vCPUs (Intel Xeon Platinum 8488C).", "PBEsol+U relaxation (48 atoms, 24 k-points, spin-polarised, 11 steps): 7 s on one H100 GPU.", "PBEsol+U single point with band energies, 2 runs (48 atoms, 80 k-points, spin-polarised): 55 s (bands at 44 k-points) and 2.6 min (bands at 104 k-points) on 16 vCPUs.", "PBEsol+U single point with band energies (48 atoms, 80 k-points, bands at 15 k-points, spin-polarised): 4.7 min on 4 vCPUs (Intel Xeon 6975P-C).", "PBEsol+U DFPT Γ-point phonons, permittivity and Born charges with their ground state, unfinished (48 atoms, 36 k-points, spin-polarised): 4.0 h on 16 vCPUs (Intel Xeon).", "Together these used 267 vCPU-hours and 7 s of an H100."]}}